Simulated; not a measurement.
{"formula": "Cu3GaAl2Se6", "space_group": "C2", "property": "point defect", "of": {"defect": "Cu vacancy", "site": ["Cu", "2b", 0, 0.2517, 0.5]}, "method": {"name": "DD-RSH-CAM supercell at one k-point, with the atoms held where r²SCAN left them after a search in PBEsol, and corrected for its size", "program": "VASP 6.6.1, with our DFT code for the band gap and the permittivities, and pydefect 0.10.1 for the correction", "known_error": "This sort of defect wasn't checked systematically, but donors' levels deeper than 0.1 eV were 0.4 eV from measured ones on average, and anion vacancies' 0.2 eV."}, "notes": ["A shallow level's depth isn't the hybrid's own, since the model takes its mass and permittivity from the study in r²SCAN.", "The remaining notes are on the crystal's structure and ground state.", "r²SCAN puts Cu's and Ag's filled d levels too high, so such a compound's gap is typically 0.6 to 1.1 eV too narrow, and can close."], "caution": "Some of these results are doubtful; see the notes after them.", "structure": {"cell": {"a": 7.919, "b": 11.061, "c": 12.521, "beta": 108.43}, "sites": [["Cu", "2a", 0, 0, 0], ["Cu", "2b", 0, 0.2517, 0.5], ["Cu", "4c", 0.1665, 0.5008, 0.3336], ["Cu", "4c", 0.1666, 0.75, 0.8328], ["Ga", "4c", 0.1668, 0.2505, 0.8337], ["Al", "2a", 0, 0.5005, 0], ["Al", "2b", 0, 0.7507, 0.5], ["Al", "4c", 0.1669, 1.0006, 0.3334], ["Se", "4c", 0.0822, 0.6245, 0.1665], ["Se", "4c", 0.0814, 0.8758, 0.6656], ["Se", "4c", 0.0834, 0.3765, 0.6662], ["Se", "4c", 0.0845, 0.1244, 0.1669], ["Se", "4c", 0.25, 0.3762, 0.0013], ["Se", "4c", 0.2495, 0.626, 0.5011]], "relaxed_in": "r²SCAN", "starting_structure": "a guess, made by putting other elements into another crystal's structure, and relaxing or resizing it with learned potentials"}, "values": {"host_band_gap_eV": 2.6, "stable_charges": [0, -1], "transition_levels": [{"charges": "0/-1", "above_valence_band_eV": 0.08, "below_conduction_band_eV": 2.51, "kind": "shallow acceptor"}]}, "ground_state": {"method": "r²SCAN", "program": "our DFT code", "energy_above_hull_meV_per_atom": 1, "magnetic_order": "none"}, "notes_on_the_results": {"notes": ["Charges from +1 to −1 were calculated, in a supercell of 72 atoms whose images lie 11.1 Å apart. There, at one mean-value k-point, away from Γ, VASP relaxed eight defect structures with PBEsol, and then, with r²SCAN, the best at each charge that the defect held. A relaxation stops, often at its first step in the second functional, once it is predicted to gain under 4 meV more in the first or 8 meV in the second, and that gain is counted. One that runs out of steps may have up to 50 meV left. The size correction (after Kumagai and Oba) uses a static permittivity of 9.6 to 10.1 by axis. Of three sites it is on the one that is lowest at a charge of −1, by 0.02 and 0.02 eV in PBEsol. Its other charges were started only there, and on another site its levels may differ. Of the four sites that Cu has, only three were calculated.", "VASP then ran DD-RSH-CAM on two of the defect's structures and on the perfect cell, with the atoms held. Those are the states that were stable in r²SCAN or might become so, and the hybrid hasn't tested any other charge. The valence-band top is the perfect cell's highest level, moved by r²SCAN's step from its k-point to the true top, and the gap of 2.6 eV is DD-RSH-CAM's by our DFT code. DD-RSH-CAM's share of exact exchange falls from 100% at short range to 13% at long range, which is the inverse of the crystal's electronic permittivity, and is half way between at 0.4 Å. In our tests DD-RSH-CAM gives Cu₂O its measured gap, but makes those of CuCl, CuBr and CuI 0.5 to 0.8 eV too wide.", "As the Fermi level rises through the gap, the defect's charge goes from 0 to −1. (0/−1) is shallow: no deeper state of its hole was found, and a hydrogen-like model with a calculated band mass of 0.59 free-electron masses binds it by roughly 0.084 eV. No positive state was found to be stable in the gap.", "Counting from the valence-band top, the study from r²SCAN's energies, in HSE06's gap of 1.9 eV, has (0/−1) shallow, about 0.084 eV from the valence-band top by a hydrogen-like model.", "At a charge of −1, its 4 nearest Se (at first 2.42 Å away) move about 0.1 Å inwards.", "In DD-RSH-CAM some of the charge is in a band at a charge of 0, so that state is left out.", "These further numbers aren't settled. A state at a charge of 0 isn't counted, since some of the charge is in a band. If it is counted, then by DD-RSH-CAM's own states, at 0 and −1, (0/−1) lies 0.22 eV above the valence-band top. The energy of so spread a hole depends on the cell. At its one k-point, the perfect crystal's highest filled level lies 0.11 eV below the valence-band top, and the hole gains up to 0.20 eV by exchange with itself."]}, "run_times": {"this_property": ["Our DFT code, r²SCAN DFPT permittivity and Born charges with their ground state (24 atoms, 45 k-points, 192-point k-mesh for the density and further k-points of its own for the field's response): 13 min on 16 vCPUs (AMD EPYC).", "Our DFT code, RPA@r²SCAN dielectric matrix at one q-point with its ground state (24 atoms, 2 k-points, 2,170 empty bands, 100 eV screening cutoff): 2.1 min on 16 vCPUs (AMD EPYC).", "Our DFT code, DD-RSH-CAM single point (24 atoms, 45 k-points): 11 min on 32 vCPUs (AMD EPYC).", "Our DFT code, DD-RSH-CAM's screened stand-in single point with band energies (24 atoms, 45 k-points, bands at 1 k-point): 15 min on 32 vCPUs (AMD EPYC).", "Our DFT code, r²SCAN single point (24 atoms, 24 k-points): 23 s on 4 vCPUs (AMD EPYC).", "Our DFT code, HSE06 single point with band energies (24 atoms, 45 k-points, bands at 1 k-point): 8.0 min on 32 vCPUs (AMD EPYC).", "Our DFT code, r²SCAN single point with band energies (24 atoms, 45 k-points, bands at 4 k-points): 18 s on 16 vCPUs (AMD EPYC).", "Our DFT code, r²SCAN DFPT Γ-point phonons, permittivity and Born charges with their ground state (24 atoms, 45 k-points, 192-point k-mesh for the density and further k-points of its own for the field's response): 12 min on 16 vCPUs (AMD EPYC).", "pydefect, finite-size charge corrections, 8 runs: 2 to 4 s each on 4 vCPUs, summing to 25 s.", "Its runs, timed or not, include those on the perfect crystal, and the semilocal search for the defect's structures."]}}